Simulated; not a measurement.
{"formula": "Y2CoIrAl4", "space_group": "Amm2", "property": "Bader charges", "method": {"name": "r²SCAN, with Bader's analysis of the density", "program": "our DFT code", "known_error": "In our tests on over 100 crystals, our DFT code's and VASP's mean charges of an element differed by 0.01 e in the median, and by about 0.3 e at most, in perchlorates, where our DFT code's match a calculation with all the electrons."}, "notes": ["Sites are numbered by element in the order of the structure's list, and are given only where an element's atoms differ by 0.05 e or more.", "A Bader charge is not an oxidation state: in a salt it's usually smaller, and in an alloy it also counts how the atoms share the space.", "Our own script averages the atoms' charges, and gives any maximum of the density on a bond between two like atoms of a non-metal or metalloid to those atoms.", "Electrons between the atoms, as in an electride, count as an atom's unless the density has a maximum there.", "The values leave out spin–orbit coupling.", "The remaining notes are on the crystal's structure and ground state.", "r²SCAN puts the magnetic metals Cr, Fe and Co too low in energy beside many of their compounds, so one that has been made can seem unstable, most of all where that element is among its competing phases."], "structure": {"cell": {"a": 7.063, "b": 4.081, "c": 10.21}, "sites": [["Y", "2a", 0, 0, 0], ["Y", "2b", 0.5, 0, 0.1218], ["Co", "2a", 0, 0, 0.273], ["Ir", "2b", 0.5, 0, 0.8427], ["Al", "4c", 0.1857, 0, 0.72], ["Al", "4c", 0.2966, 0, 0.3953]], "relaxed_in": "r²SCAN", "starting_structure": "a calculated one from the Open Quantum Materials Database"}, "values": {"mean_charges_e": {"Y": 1.65, "Co": -3.33, "Ir": -4.24, "Al": 1.07}, "charges_of_unlike_sites_e": {"Y1": 1.6, "Y2": 1.69, "Al1": 0.99, "Al2": 1.15}, "mean_basin_volumes_Å3": {"Y": 15.9, "Co": 28.1, "Ir": 36.6, "Al": 12.6}}, "ground_state": {"method": "r²SCAN", "program": "our DFT code", "energy_above_hull_meV_per_atom": 53, "magnetic_order": "none"}, "run_times": {"this_property": ["Our DFT code, r²SCAN single point with Bader charges (8 atoms, 600 k-points): 40 s on 4 vCPUs (AMD EPYC)."]}}